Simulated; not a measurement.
{"material": "amorphous SiO₂/largely crystalline HfO₂ with an oxide layer of Ta", "family": "dipole layers between amorphous silica and largely crystalline hafnia", "design": {"dopant": "Ta", "codopant": null, "share": 50}, "added_cations_1e14_per_cm2": {"Ta": 7.26}, "method": "Learned potentials made this structure. NEP89 quenched the two films, and PET-MAD relaxed them, and then, with every mass set to 25 u, melted the middle of the stack at 5000 K, held it at 3200 K for 4.5 ps, cooled it to 1400 K in 9 ps and then to 100 K, and relaxed it. r²SCAN at 500 eV (PAW, Γ point, dipole correction) then relaxed it for up to 12 steps, towards 0.12 eV/Å. Atoms tagged 0 stayed where the potentials put them, and those tagged 2 moved as one body. The undoped stacks' and crystalline oxides' values were calculated beforehand in the DFT code, with the same PAW files. A threshold shift is the vacuum step of a blank, which is the same stack with a layer of HfO₂, less this stack's.", "check_against_measurements": "This method missed its check: for six elements, differences between mean shifts were 0.32 V off, where 0.25 was allowed and predicting no change gives 0.44. That supports a large change's direction, and not its size. The other quantities are unchecked.", "limits": "There is no silicon channel, gate metal or fixed charge, and the layer was put at the interface by hand. The potentials have no explicit long-range electrostatics. PET-MAD's energies favour large dipoles more than r²SCAN's do, so it probably exaggerates differences between layers. The slab's free faces can set its gap. The melt's height is fixed by an assumed volume for each oxide, which the added thickness mostly repeats.", "note": "This is one small glass. Its step scatters from glass to glass by 0.6 to 1.2 V, depending on the layer, so only the mean of many is a prediction. A state's shares are as the DFT code divides it among the atoms, and another division would give other shares.", "zero_of_the_shifts": "The blank only adds HfO₂ to HfO₂, which should shift nothing, yet its vacuum step lies 0.26 ± 0.05 V from that of the stack with no layer, for an unknown cause. So the zero of these shifts is unsure by about that much, and those from the blank were mostly more negative than the measured ones. This layer's mean shift is negative from the blank and positive from the stack with no layer, so the calculation doesn't show which way it moves a threshold.", "threshold_shift_of_all_cells_V": {"mean": -0.119, "standard_error": 0.067, "cells": 127, "mean_from_the_stack_with_no_layer": 0.142}, "r2SCAN": {"vacuum_step_hafnia_less_silica_eV": -1.665, "slab_gap_eV": 4.138, "highest_filled_state_shares": {"O": 0.97, "Si": 0.0, "Hf": 0.02, "Ta": 0.01}, "lowest_empty_state_shares": {"O": 0.41, "Si": 0.0, "Hf": 0.55, "Ta": 0.04}, "threshold_shift_V": 0.37, "largest_force_left_eV_per_angstrom": 0.086, "dopants": {"Ta": {"effective_coordination_number": 4.99, "oxygen_bond_angstrom": 1.929, "share_of_its_oxygens_on_Si": 0.27, "share_of_its_oxygens_on_Hf": 0.52}}, "Si_O_Si_bridges": 43, "oxygens_on_one_Si": 10, "O_O_bonds": 0}, "structure_from_the_learned_potentials": {"cell_angstrom": [10.5, 10.5, 30.0], "elements": "O O Si O O O O Si O O O Si O O O Si O Si Si O O O O O O O Si O Si Si O O O Si O O Si O Si O Si O O O O Si O O Si O Si O O O O Si O O Si O O Si Si O O Si Si O Si Si O O O O Hf O O O O O O O O O Hf Hf O Hf Hf O O Hf O Hf O O O Hf O Hf Hf O O O O O O Hf Hf O O O Hf Hf O O Hf O Hf O O Hf O O O Hf O O O O Hf Hf O Hf O O O Hf O O O O Hf Hf Ta O O O O O Ta O O O O O Ta Ta O Ta Ta O Ta O O O Ta O O O O O", "tags": "1000100110000110010010110010011010101111100110011111001110000100111100112212111222122212111221121121212122212211121212112222122111122211211121211111111111111111111111111111", "positions_angstrom": [[6.365, 8.979, 10.108], [10.329, 9.98, 5.631], [3.38, 1.358, 6.334], [6.757, 5.049, 8.528], [0.702, 9.502, 10.166], [6.169, 8.656, 5.83], [4.841, 9.188, 8.013], [3.461, 9.226, 11.886], [3.56, 5.329, 12.983], [3.032, 5.545, 5.406], [8.821, 7.913, 5.707], [7.364, 7.682, 6.374], [7.902, 3.769, 6.559], [7.977, 7.014, 10.497], [3.616, 1.992, 10.795], [0.332, 0.782, 6.449], [10.494, 8.426, 7.739], [4.314, 2.031, 9.324], [10.331, 9.633, 8.828], [9.469, 2.91, 8.555], [9.309, 4.816, 10.25], [4.723, 3.605, 9.155], [4.774, 5.824, 10.594], [5.476, 0.879, 9.436], [10.488, 4.592, 6.851], [1.016, 7.548, 5.44], [10.259, 3.646, 9.774], [3.54, 8.05, 6.068], [9.413, 3.357, 6.994], [4.598, 6.291, 12.164], [9.625, 4.071, 15.754], [0.295, 0.471, 8.053], [0.315, 2.582, 10.816], [10.304, 8.426, 6.109], [0.471, 8.741, 17.297], [1.853, 0.997, 6.013], [0.488, 9.576, 11.767], [4.189, 7.849, 12.279], [3.592, 1.656, 12.399], [5.965, 6.175, 13.015], [0.544, 2.081, 12.337], [9.912, 2.078, 6.127], [6.963, 6.157, 6.07], [6.865, 4.515, 10.959], [1.044, 4.515, 9.316], [3.625, 4.202, 6.172], [1.872, 6.428, 7.571], [1.914, 9.046, 12.278], [7.696, 8.283, 9.509], [3.772, 9.495, 10.317], [5.736, 4.732, 9.797], [10.041, 2.962, 13.232], [3.558, 1.579, 7.941], [3.666, 2.724, 5.482], [4.658, 2.393, 13.394], [5.122, 9.782, 9.471], [3.941, 0.078, 12.645], [4.324, 0.111, 5.867], [2.386, 6.914, 6.087], [5.187, 4.408, 6.539], [7.48, 7.823, 7.974], [6.596, 6.647, 14.435], [4.714, 9.126, 6.412], [2.556, 3.998, 7.395], [9.794, 8.692, 12.425], [8.171, 5.51, 11.1], [2.634, 5.449, 14.32], [2.087, 2.087, 12.816], [6.7, 4.818, 6.916], [1.29, 4.928, 7.807], [8.759, 5.449, 12.607], [8.816, 9.464, 9.424], [6.33, 5.829, 24.53], [1.08, 8.583, 22.769], [0.756, 3.624, 19.785], [1.072, 5.855, 22.578], [9.362, 7.174, 20.468], [10.364, 3.481, 18.039], [0.966, 5.806, 19.445], [4.584, 8.585, 22.758], [4.582, 0.61, 22.573], [6.33, 0.579, 24.525], [4.906, 3.497, 16.092], [2.827, 5.83, 24.524], [9.832, 9.703, 23.067], [8.078, 1.866, 24.162], [2.918, 4.561, 20.902], [8.079, 7.115, 24.16], [1.002, 0.221, 20.251], [9.498, 0.803, 17.242], [7.383, 2.937, 13.915], [4.58, 1.868, 24.156], [4.578, 3.333, 22.767], [8.048, 8.736, 20.081], [5.041, 1.751, 19.858], [9.83, 8.268, 24.594], [5.488, 6.837, 15.647], [8.23, 1.517, 20.421], [6.328, 8.27, 24.582], [4.94, 6.12, 20.312], [4.58, 7.12, 24.151], [0.088, 0.536, 12.316], [6.328, 3.02, 24.591], [6.358, 9.699, 20.969], [1.076, 3.33, 22.767], [9.827, 5.826, 24.53], [8.086, 8.58, 22.769], [8.395, 3.841, 17.503], [9.825, 4.45, 23.06], [9.826, 3.018, 24.587], [4.721, 4.686, 18.804], [8.713, 8.375, 18.282], [8.143, 5.44, 20.356], [2.826, 4.451, 23.06], [1.524, 0.362, 18.346], [2.833, 8.269, 24.581], [1.208, 3.892, 16.466], [9.833, 0.577, 24.539], [7.528, 0.322, 16.821], [6.42, 9.118, 16.892], [2.827, 3.019, 24.587], [2.833, 9.702, 23.056], [8.085, 0.604, 22.582], [4.581, 5.855, 22.574], [10.133, 1.853, 20.226], [1.078, 1.866, 24.159], [2.834, 0.578, 24.524], [9.858, 7.398, 15.101], [3.058, 8.57, 16.144], [7.931, 3.255, 19.436], [3.665, 3.162, 19.644], [6.33, 4.451, 23.061], [8.076, 3.326, 22.767], [1.077, 7.117, 24.158], [0.882, 8.458, 19.702], [0.642, 9.613, 15.015], [8.077, 5.854, 22.578], [1.555, 7.005, 20.848], [6.766, 5.018, 17.245], [2.09, 2.082, 20.317], [1.075, 0.608, 22.578], [6.293, 4.688, 20.996], [6.336, 9.702, 23.056], [4.614, 10.444, 20.349], [4.99, 5.266, 16.941], [9.815, 4.448, 21.006], [7.389, 8.019, 14.087], [7.584, 5.468, 14.879], [3.425, 7.335, 20.628], [7.325, 2.36, 16.556], [0.634, 0.295, 16.701], [5.793, 0.669, 15.5], [8.489, 10.275, 15.126], [2.363, 3.617, 18.179], [1.534, 4.314, 14.511], [4.337, 9.673, 18.534], [10.27, 7.252, 18.46], [4.692, 8.528, 17.134], [7.657, 0.288, 19.022], [1.261, 7.83, 15.719], [5.836, 2.373, 14.927], [9.57, 9.963, 20.905], [9.1, 8.788, 14.203], [8.936, 5.679, 18.46], [3.287, 5.421, 15.853], [4.682, 6.949, 18.135], [8.78, 4.164, 14.035], [1.925, 6.904, 14.202], [1.292, 1.928, 16.036], [6.713, 7.088, 20.147], [2.765, 9.97, 20.98], [0.828, 6.322, 16.926]]}, "structure_after_r2SCAN": {"cell_angstrom": [10.5, 10.5, 30.0], "elements": "O O Si O O O O Si O O O Si O O O Si O Si Si O O O O O O O Si O Si Si O O O Si O O Si O Si O Si O O O O Si O O Si O Si O O O O Si O O Si O O Si Si O O Si Si O Si Si O O O O Hf O O O O O O O O O Hf Hf O Hf Hf O O Hf O Hf O O O Hf O Hf Hf O O O O O O Hf Hf O O O Hf Hf O O Hf O Hf O O Hf O O O Hf O O O O Hf Hf O Hf O O O Hf O O O O Hf Hf Ta O O O O O Ta O O O O O Ta Ta O Ta Ta O Ta O O O Ta O O O O O", "tags": "1000100110000110010010110010011010101111100110011111001110000100111100112212111222122212111221121121212122212211121212112222122111122211211121211111111111111111111111111111", "positions_angstrom": [[6.359, 8.998, 10.107], [10.329, 9.98, 5.631], [3.38, 1.358, 6.334], [6.757, 5.049, 8.528], [0.712, 9.461, 10.148], [6.169, 8.656, 5.83], [4.841, 9.188, 8.013], [3.423, 9.228, 11.87], [3.352, 5.342, 12.845], [3.032, 5.545, 5.406], [8.821, 7.913, 5.707], [7.364, 7.682, 6.374], [7.902, 3.769, 6.559], [7.957, 7.028, 10.477], [3.533, 1.995, 10.765], [0.332, 0.782, 6.449], [10.494, 8.426, 7.739], [4.29, 2.037, 9.325], [10.331, 9.633, 8.828], [9.469, 2.91, 8.555], [9.294, 4.816, 10.253], [4.723, 3.605, 9.155], [4.734, 5.839, 10.545], [5.449, 0.885, 9.464], [10.488, 4.592, 6.851], [1.016, 7.548, 5.44], [10.252, 3.657, 9.767], [3.54, 8.05, 6.068], [9.413, 3.357, 6.994], [4.48, 6.27, 12.114], [9.485, 4.042, 15.664], [0.295, 0.471, 8.053], [0.31, 2.578, 10.786], [10.304, 8.426, 6.109], [0.34, 8.804, 17.178], [1.853, 0.997, 6.013], [0.441, 9.54, 11.739], [4.144, 7.846, 12.269], [3.503, 1.65, 12.365], [5.802, 6.05, 13.009], [0.453, 2.033, 12.295], [9.912, 2.078, 6.127], [6.963, 6.157, 6.07], [6.837, 4.531, 10.946], [1.034, 4.537, 9.318], [3.625, 4.202, 6.172], [1.872, 6.428, 7.571], [1.877, 9.08, 12.282], [7.686, 8.304, 9.499], [3.748, 9.482, 10.301], [5.718, 4.746, 9.782], [9.904, 2.892, 13.162], [3.558, 1.579, 7.941], [3.666, 2.724, 5.482], [4.541, 2.442, 13.331], [5.104, 9.787, 9.474], [3.915, 0.086, 12.614], [4.324, 0.111, 5.867], [2.386, 6.914, 6.087], [5.187, 4.408, 6.539], [7.48, 7.823, 7.974], [6.476, 6.586, 14.381], [4.714, 9.126, 6.412], [2.556, 3.998, 7.395], [9.741, 8.63, 12.345], [8.141, 5.525, 11.069], [2.426, 5.472, 14.182], [1.987, 2.016, 12.801], [6.7, 4.818, 6.916], [1.29, 4.928, 7.807], [8.686, 5.484, 12.592], [8.81, 9.482, 9.415], [6.112, 5.932, 24.393], [0.862, 8.686, 22.632], [0.562, 3.724, 19.694], [0.854, 5.959, 22.441], [9.141, 7.267, 20.324], [10.185, 3.58, 17.945], [0.761, 5.913, 19.341], [4.366, 8.688, 22.621], [4.364, 0.713, 22.436], [6.112, 0.682, 24.388], [4.764, 3.547, 16.007], [2.61, 5.934, 24.387], [9.615, 9.806, 22.93], [7.86, 1.969, 24.025], [2.692, 4.641, 20.782], [7.861, 7.218, 24.023], [0.796, 0.315, 20.117], [9.352, 0.845, 17.077], [7.253, 2.927, 13.798], [4.362, 1.971, 24.019], [4.361, 3.437, 22.63], [7.838, 8.823, 19.93], [4.829, 1.8, 19.71], [9.612, 8.371, 24.457], [5.346, 6.837, 15.565], [8.036, 1.591, 20.289], [6.11, 8.374, 24.444], [4.725, 6.223, 20.174], [4.362, 7.223, 24.014], [-0.031, 0.498, 12.235], [6.11, 3.123, 24.454], [6.162, 9.811, 20.828], [0.858, 3.434, 22.63], [9.609, 5.929, 24.393], [7.868, 8.683, 22.632], [8.214, 3.927, 17.377], [9.607, 4.553, 22.923], [9.608, 3.121, 24.45], [4.442, 4.784, 18.7], [8.549, 8.482, 18.139], [7.927, 5.532, 20.2], [2.608, 4.554, 22.923], [1.352, 0.443, 18.231], [2.615, 8.373, 24.444], [1.038, 3.912, 16.361], [9.615, 0.681, 24.402], [7.371, 0.344, 16.694], [6.278, 9.137, 16.788], [2.609, 3.122, 24.45], [2.615, 9.806, 22.919], [7.867, 0.707, 22.445], [4.363, 5.958, 22.437], [9.931, 1.945, 20.092], [0.86, 1.97, 24.022], [2.616, 0.682, 24.386], [9.683, 7.436, 15.039], [2.897, 8.635, 15.996], [7.747, 3.329, 19.298], [3.462, 3.223, 19.547], [6.112, 4.554, 22.924], [7.858, 3.43, 22.63], [0.859, 7.22, 24.021], [0.661, 8.559, 19.586], [0.45, 9.646, 14.896], [7.859, 5.957, 22.441], [1.345, 7.125, 20.727], [6.545, 5.057, 17.252], [1.89, 2.164, 20.22], [0.857, 0.711, 22.441], [6.073, 4.781, 20.85], [6.118, 9.806, 22.919], [4.399, 10.503, 20.209], [4.788, 5.315, 16.847], [9.59, 4.549, 20.874], [7.252, 7.949, 13.966], [7.454, 5.408, 14.868], [3.216, 7.439, 20.507], [7.189, 2.401, 16.436], [0.495, 0.344, 16.568], [5.595, 0.71, 15.45], [8.279, 10.27, 14.986], [2.169, 3.664, 18.082], [1.276, 4.388, 14.378], [4.165, 9.735, 18.393], [10.087, 7.338, 18.32], [4.532, 8.593, 16.992], [7.482, 0.371, 18.87], [1.105, 7.868, 15.596], [5.715, 2.414, 14.868], [9.344, 10.065, 20.768], [8.938, 8.788, 14.081], [8.752, 5.778, 18.308], [3.106, 5.411, 15.702], [4.473, 7.032, 18.013], [8.668, 4.127, 13.942], [1.754, 6.946, 14.076], [1.174, 1.97, 15.904], [6.505, 7.183, 19.996], [2.55, 10.051, 20.849], [0.68, 6.386, 16.814]]}, "run_times": ["melt and quench of 2 cells with the learned potential PET-MAD, 64 runs (172 atoms): 2,169 to 5,211 s each on 4 vCPUs (AMD EPYC, Intel Xeon).", "r²SCAN relaxation, 128 runs (172 atoms): 123 to 933 s each on 16 vCPUs (AMD EPYC, Intel Xeon).", "HSE06 single point, 4 runs (172 atoms): 501 to 856 s each on 16 vCPUs (AMD EPYC, Intel Xeon)."]}